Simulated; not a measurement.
{"formula": "TlUTe2Br", "space_group": "P2_1/m", "property": "band gap", "method": {"name": "HSE06, without phonons or spin–orbit coupling", "program": "dft", "known_error": "We have no test on such magnets, and in our tests on four magnetic dioxides of actinides HSE06 missed the measured gap by 0.3 eV on average."}, "notes": ["The least direct gap is taken within one spin.", "Spin–orbit coupling, which is left out, may narrow this gap.", "In our tests on 202 insulators with thallium, it took 0.15 eV off the gap in the median, and up to 1.0.", "HSE06 with spin–orbit coupling isn't set up here for magnets.", "Coordinates of k are in the reciprocal axes of the conventional cell.", "The remaining notes are on the crystal's structure and ground state.", "A partly filled 5f shell has several states in r²SCAN, and a calculation can end in one that is up to 0.1 eV per atom above the lowest, with another gap and another ranking of the magnetic orders.", "The ground state's moments on uranium are the spins alone, without the orbital moments that spin–orbit coupling brings. The real moments on uranium, and their order, may be quite different, or they may vanish.", "r²SCAN puts the filled 5f levels of uranium too high and the empty ones too low, so the real gap may be much wider than r²SCAN's.", "r²SCAN+rVV10 can choose the wrong magnetic order, or give one to a crystal that really has none."], "caution": "The crystal's structure or ground state is in some doubt; see the notes after the results.", "structure": {"cell": {"a": 9.345, "b": 4.413, "c": 9.375, "beta": 106.18}, "sites": [["Tl", "2e", 0.2451, 0.25, 0.1852], ["U", "2e", 0.1672, 0.25, 0.6828], ["Te", "2e", 0.8231, 0.25, 0.5486], ["Te", "2e", 0.8719, 0.25, 0.1104], ["Br", "2e", 0.4684, 0.25, 0.7979]], "relaxed_in": "r²SCAN+rVV10", "starting_structure": "a calculated one from the Alexandria database"}, "values": {"band_gap_eV": 1.42, "gap_type": "indirect, but nearly direct", "valence_top_at": "zone-boundary point k = (0, 0, 0.5)", "conduction_bottom_at": "Γ", "least_direct_gap_eV": 1.44, "least_direct_gap_at": "zone-boundary point k = (0, 0, 0.5)", "band_gap_with_spin_orbit_eV": null}, "ground_state": {"method": "r²SCAN+rVV10", "program": "dft", "energy_above_hull_meV_per_atom": 75, "band_gap_eV": 0.15, "band_gap_with_spin_orbit_eV": 0.0, "magnetic_order": "ferromagnetic", "kind_of_order_is_decided_in_this_method": false}, "notes_on_the_results": {"notes": ["Both edges belong to the majority spin.", "The remaining notes are on the crystal's structure and ground state.", "The crystal's relaxation moved far from the starting structure.", "The magnetic order is undecided, since no other order was obtained on this structure.", "A distortion to a lower symmetry shifts atoms by up to 0.02 Å, which is averaged out in the structure that is given."]}, "run_times": {"this_property": ["HSE06 single point with band energies, 2 runs (10 atoms, 30 k-points, bands at 6 k-points, spin-polarised): 26 to 31 min each on 16 vCPUs (Intel Xeon).", "PBEsol+U single point, 2 runs (10 atoms, 8 k-points, spin-polarised): 14 to 58 s each on 4 vCPUs (AMD EPYC).", "PBEsol+U search for the lowest filling of the orbitals (10 atoms, 8 k-points, spin-polarised, light settings): 1.8 min on 4 vCPUs (AMD EPYC).", "Together these used 15 vCPU-hours."]}}